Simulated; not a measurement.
{"formula": "Ba2Zn4AlSi3", "space_group": "P-4m2", "property": "electric field gradients and quadrupole couplings", "method": {"name": "r²SCAN", "program": "dft", "known_error": "In our tests on 74 crystals, 83 quadrupole couplings of various elements lay typically 10% from the measured ones, and within 25% four times in five, though small ones can be far off."}, "notes": ["The gradients are for atoms at rest. Vzz is the tensor's principal value of largest size. A coupling is the size of eQVzz/h, for the isotope's tabulated quadrupole moment Q (Stone, IAEA, INDC(NDS)-0833, 2021). A site's number counts its element's sites in the structure's order."], "caution": "Some of these results are doubtful; see the notes after them.", "structure": {"cell": {"a": 4.395, "c": 10.774}, "sites": [["Ba", "2g", 0, 0.5, 0.2417], ["Zn", "1a", 0, 0, 0], ["Zn", "1b", 0.5, 0.5, 0], ["Zn", "2g", 0, 0.5, 0.6348], ["Al", "1c", 0.5, 0.5, 0.5], ["Si", "1d", 0, 0, 0.5], ["Si", "2g", 0, 0.5, 0.8731]], "relaxed_in": "r²SCAN", "starting_structure": "a calculated one from the Alexandria database"}, "values": {"sites": {"Ba": {"Vzz_1e21_V_per_m2": 5.02, "asymmetry": 0.61, "isotope": "137Ba", "quadrupole_coupling_size_MHz": 28.6, "highest_NQR_line_MHz": 15.2}, "Zn1": {"Vzz_1e21_V_per_m2": -2.19, "asymmetry": 0.0, "isotope": "67Zn", "quadrupole_coupling_size_MHz": 6.46, "highest_NQR_line_MHz": 1.94}, "Zn2": {"Vzz_1e21_V_per_m2": -2.49, "asymmetry": 0.0, "isotope": "67Zn", "quadrupole_coupling_size_MHz": 7.35, "highest_NQR_line_MHz": 2.2}, "Zn3": {"Vzz_1e21_V_per_m2": 1.97, "asymmetry": 0.67, "isotope": "67Zn", "quadrupole_coupling_size_MHz": 5.83, "highest_NQR_line_MHz": 1.63}, "Al": {"Vzz_1e21_V_per_m2": -3.73, "asymmetry": 0.0, "Vzz_axis": "along c", "isotope": "27Al", "quadrupole_coupling_size_MHz": 13.2, "highest_NQR_line_MHz": 3.96}, "Si1": {"Vzz_1e21_V_per_m2": -4.21, "asymmetry": 0.0}, "Si2": {"Vzz_1e21_V_per_m2": 0.81, "asymmetry": 0.13}}}, "ground_state": {"method": "r²SCAN", "program": "dft", "energy_above_hull_meV_per_atom": 43, "magnetic_order": "none"}, "notes_on_the_results": {"notes": ["By Löwdin's projections, Al's p orbital along the axis of Vzz holds 1.03 electrons, and the two across it 0.71 each on average. These counts move charge from anions to cations, so they compare only between sites with like neighbours, and to about 0.03 electron. In our tests such counts followed large changes of a gradient, but not always those of about 10%.", "At Ba, Zn1, Zn2, Zn3, Si1 and Si2, a coarser mesh of k-points may change the gradient by up to a quarter, or by 0.04 × 10²¹ V/m² where it is small."]}, "run_times": {"this_property": ["r²SCAN single point with electric field gradients, 2 runs (10 atoms): 15 s (968 k-points) and 21 s (1,960 k-points) on 16 vCPUs (AMD EPYC).", "r²SCAN single point (10 atoms, 432 k-points): 30 s on 4 vCPUs (AMD EPYC).", "Together these used 12 vCPU-minutes."]}}